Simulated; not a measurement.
{"formula": "CdAlSbSe", "space_group": "R3m", "property": "lattice thermal conductivity", "of": {"temperature_K": 600}, "method": {"name": "the phonons' Boltzmann equation with three-phonon, four-phonon and isotope scattering, and wave-like tunnelling between branches, on forces from r²SCAN+rVV10", "program": "The DFT code, phono3py 4.13 and FourPhonon 1.3, with our own scripts for the force constants", "known_error": "In our test of r²SCAN near 300 K on 44 crystals that are bonded in three dimensions, it lay typically 13% above single crystals' measured values and 50% above polycrystals', and one in ten was off by a factor of 2."}, "notes": ["The crystal is taken as perfectly ordered, and any mixing of its elements on one kind of site, as in a solid solution, would usually lower the conductivity, and greatly if their masses differ widely.", "The conductivity is a mean over directions, for the perfect lattice as it is at 0 K, whether or not that survives to this temperature.", "The force constants were fitted to the forces in 150 randomly displaced supercells, with Born charges found by perturbation theory with r²SCAN.", "The strongest bonds set the cubic forces' share, which says little of a loosely held atom.", "The carriers' medians are weighted by the heat that each mode carries, and that of the free path needn't be the product of the other two. These medians follow whichever modes still carry the heat, so more scattering can raise them.", "Branches are counted from the lowest at each wavevector.", "The phonons' mesh has 3,249 wavevectors, and a listed mode's share of the heat is that of all its equivalent wavevectors together. The modes nearest Γ also stand for the longer waves that the mesh misses, so their shares, and those of the lowest frequencies, depend on the mesh. The four-phonon rates are sampled at random, so the lifetime and share of a mode that is scattered mostly that way can be far off.", "Tunnelling between branches is in the conductivity, and is left out of the shares of the heat and of the medians.", "The grains' walls are taken to scatter every phonon. The values by axis within one grain have the bulk crystal's tunnelling.", "Wavevectors q are in the reciprocal axes of the conventional cell.", "The values leave out spin–orbit coupling.", "The remaining notes are on the crystal's structure and ground state.", "Without spin–orbit coupling, a narrow gap in r²SCAN+rVV10 of a compound of Sb, Te, Hg or Tl can be too wide as well as too narrow.", "With spin–orbit coupling a gap in r²SCAN+rVV10 is usually too narrow, so it needn't be nearer the real one than the gap without."], "structure": {"cell": {"a": 4.331, "c": 21.153}, "sites": [["Cd", "3a", 0, 0, 0], ["Al", "3a", 0, 0, 0.4951], ["Sb", "3a", 0, 0, 0.8693], ["Se", "3a", 0, 0, 0.3805]], "relaxed_in": "r²SCAN+rVV10", "starting_structure": "a calculated one, made by putting other elements into a structure from the Materials Project or the Crystallography Open Database and relaxing it with the learned potential PET-OMat"}, "values": {"conductivity_W_per_m_K": 3.7, "conductivity_by_axis_W_per_m_K": {"a": 3.9, "b": 3.9, "c": 3.2}, "isotopically_pure_conductivity_W_per_m_K": 3.7, "conductivity_in_100_nm_grains_W_per_m_K": 2.4, "conductivity_by_axis_within_one_100_nm_grain_W_per_m_K": {"a": 2.6, "b": 2.6, "c": 1.9}, "frequency_below_which_heat_is_carried_in_100_nm_grains_cm-1": {"50%": 55, "90%": 96}, "percent_of_heat_by_the_lowest_three_branches_in_100_nm_grains": 59, "lattice_thermal_diffusivity_mm2_per_s": 2.6, "isochoric_heat_capacity_MJ_per_m3_K": 1.42, "heat_carriers": {"median_free_path_nm": 29, "median_speed_km_per_s": 2.0, "median_lifetime_ps": 14, "percent_of_heat_capacity_that_carries_half_the_heat": 1.6}, "frequency_below_which_heat_is_carried_cm-1": {"50%": 38, "90%": 83}, "percent_of_heat_by_frequency_cm-1": {"0 to 20": 21, "20 to 40": 30, "40 to 60": 18, "60 to 80": 18, "80 to 100": 7, "100 to 120": 1, "over 120": 4}, "percent_of_heat_by_branch": {"1": 22, "2": 27, "3": 21, "4": 14, "5": 12, "6": 2, "7 to 12": 2}, "modes_that_carry_the_most_heat": [{"branch": 2, "at": "q = (1/19, 0, 0)", "equivalent_wavevectors": 6, "frequency_cm-1": 10, "speed_km_per_s": 2.2, "lifetime_ps": 380, "percent_of_heat": 5.7}, {"branch": 1, "at": "q = (1/19, 0, 0)", "equivalent_wavevectors": 6, "frequency_cm-1": 9, "speed_km_per_s": 2.1, "lifetime_ps": 290, "percent_of_heat": 4.1}, {"branch": 3, "at": "q = (1/19, 0, 0)", "equivalent_wavevectors": 6, "frequency_cm-1": 20, "speed_km_per_s": 4.2, "lifetime_ps": 67, "percent_of_heat": 3.7}, {"branch": 3, "at": "q = (1/19, 0, 1/3)", "equivalent_wavevectors": 6, "frequency_cm-1": 28, "speed_km_per_s": 3.9, "lifetime_ps": 40, "percent_of_heat": 1.9}, {"branch": 1, "at": "q = (1/19, 0, 1/3)", "equivalent_wavevectors": 6, "frequency_cm-1": 16, "speed_km_per_s": 2.2, "lifetime_ps": 120, "percent_of_heat": 1.8}, {"branch": 3, "at": "q = (0, 1/19, 1/3)", "equivalent_wavevectors": 6, "frequency_cm-1": 30, "speed_km_per_s": 4.0, "lifetime_ps": 34, "percent_of_heat": 1.6}, {"branch": 1, "at": "q = (0, 1/19, 1/3)", "equivalent_wavevectors": 6, "frequency_cm-1": 12, "speed_km_per_s": 1.6, "lifetime_ps": 190, "percent_of_heat": 1.5}, {"branch": 2, "at": "q = (0, 1/19, 1/3)", "equivalent_wavevectors": 6, "frequency_cm-1": 18, "speed_km_per_s": 2.6, "lifetime_ps": 66, "percent_of_heat": 1.3}], "heat_capacity_weighted_anharmonic_linewidth_percent_of_frequency": 2.7, "that_linewidth_without_four_phonon_scattering_percent": 1.6, "cubic_forces_at_classical_thermal_displacements_percent_of_harmonic": 27, "four_phonon_percent_of_heat_carrying_phonons_scattering": 32, "tunnelling_percent_of_conductivity": 2}, "ground_state": {"method": "r²SCAN+rVV10", "program": "dft", "energy_above_hull_meV_per_atom": 0, "magnetic_order": "none"}, "notes_on_the_results": {"notes": ["The conductivity would be 54% higher without four-phonon scattering, and 1% lower in the relaxation-time approximation.", "Our own correction for the longest sound waves, which phono3py's mesh samples poorly, gives 11% of the conductivity.", "Tunnelling isn't calculated again for the mean values without four-phonon scattering, with one isotope of each element and in grains, but is held at 0.08 W/(m K).", "By the fitted force constants, the lowest optical mode at Γ is 43 cm⁻¹, moving the atoms mostly perpendicular to c, with 46% of its kinetic energy on Sb, 33% on Cd and 12% on Se; and the lowest mode of the waves that double the cell, at q = (0, 0, 3/2), is 30 cm⁻¹, moving the atoms mostly perpendicular to c, with 47% of its kinetic energy on Cd, 26% on Se and 21% on Sb. Under 40 cm⁻¹ the fit can be off by tens of cm⁻¹, and can hide a weak instability.", "A separate calculation of its harmonic spectrum, by frozen waves, found no imaginary mode at its own wavevectors."]}, "run_times": {"this_property": ["Drawing of randomly displaced supercells: 1 s on 4 vCPUs (AMD EPYC).", "r²SCAN+rVV10 single point, 78 runs: from 8 s (24 atoms, 12 k-points) to 21 s (32 atoms, 18 k-points) on 16 vCPUs (AMD EPYC), summing to 15 min.", "r²SCAN+rVV10 single point, 76 runs: from 10 s (16 atoms, 2×2×2 k-mesh) to 32 s (28 atoms, 8 k-points) on 4 vCPUs (AMD EPYC), summing to 26 min.", "r²SCAN DFPT permittivity and Born charges with their ground state (4 atoms, 196 k-points, 784-point k-mesh for the density and further k-points of its own for the field's response): 2.1 min on 4 vCPUs (AMD EPYC).", "phono3py and FourPhonon, phonon Boltzmann transport with three-phonon scattering and randomly sampled four-phonon processes, after a fit of force constants to given forces (4 atoms, 3,249 three-phonon q-points): 2.4 min on 16 vCPUs (AMD EPYC).", "Together these used 6.6 vCPU-hours."]}}